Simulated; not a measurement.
{"formula": "Sr2PdGe2", "space_group": "C2/m", "property": "optical response and colour of a metal", "method": {"name": "r²SCAN", "program": "dft", "known_error": "In our tests on 21 metals, its reflectance near 633 nm missed the measured one by 4 percentage points in the median, but by 19 to 28 in copper, TiN and AuAl₂, and in an earlier test by 38 in VN."}, "notes": ["The spectrum is that of independent particles, without local fields or spin–orbit coupling. The free electrons' damping isn't calculated, but taken as 0.1 eV. The transitions between bands are smeared by 0.1 eV, and their lifetimes, which would smooth peaks and dips, are left out.", "A reflectance is a flat surface's at normal incidence, and the colour is that of its mirror reflection in daylight. They and ε are means over polarisations. The film is free-standing and has that mean ε, and the sunlight is AM1.5G. The sphere is far smaller than the wavelength, and a value for a range is a mean over photon energy.", "The lowest plasmon is taken as the first energy at which ε₁ rises through zero with an ε₂ under 2, or under 5 if that zero is sharp. The strongest peak of energy loss can lie far higher. Over 8 eV ε₁ often grazes zero, so the plasmon can be many eV wide, and another zero could have counted. Its energy hasn't been tested against measurement."], "structure": {"cell": {"a": 11.508, "b": 4.467, "c": 11.239, "beta": 116.29}, "sites": [["Sr", "4i", 0.0992, 0, 0.3964], ["Sr", "4i", 0.2884, 0, 0.8482], ["Pd", "4i", 0.4379, 0, 0.1817], ["Ge", "4i", 0.0426, 0, 0.9188], ["Ge", "4i", 0.3944, 0, 0.3896]], "relaxed_in": "r²SCAN", "starting_structure": "a calculated one from the Alexandria database"}, "values": {"unscreened_plasma_energy_of_free_electrons_eV": 2.71, "least_unscreened_plasma_energy_over_polarisations_eV": 1.16, "polarisation_of_plasmon_and_onset": "in the direction in which the crystal conducts best", "lowest_plasmon_eV": 12.36, "interband_onset_eV": null, "reflectance_percent": {"450 nm": 40, "550 nm": 43, "633 nm": 42, "650 nm": 42}, "permittivity_at_633_nm": {"ε1": 3.8, "ε2": 11}, "interband_ε2": {"0.5 eV": 44, "0.75 eV": 15, "1 eV": 13, "1.25 eV": 14, "1.5 eV": 12, "2 eV": 11, "3 eV": 8.5, "5 eV": 5.8}, "colour_CIELAB": {"L*": 71, "a*": -3, "b*": 2, "C*": 4}, "sunlight_absorbed_by_an_opaque_piece_percent": 53, "daylight_through_a_10_nm_film_percent": 36, "width_of_hyperbolic_range_eV": 0.42, "absorption_of_a_small_sphere_in_water_um2_per_um3": {"400 to 700 nm": 21, "700 to 1350 nm": 8.2}, "mean_interband_ε2_from_800_to_2500_nm": 17}, "ground_state": {"method": "r²SCAN", "program": "dft", "energy_above_hull_meV_per_atom": 34, "magnetic_order": "none"}, "notes_on_the_results": {"notes": ["The free electrons' plasma energy is 2.71 eV (3.5 along b, 2.9 at 5° from c and 1.2 nearly perpendicular to the bc plane). The plasmon is given for light polarised in the direction in which the crystal conducts best. That polarisation's ε₁ first rises through zero at 1.71 eV, but with an ε₂ of 10 that is too damped to count as a plasmon. The lowest zero that is sharp, or has little loss, is the plasmon at 12.36 eV.", "For light polarised in the direction in which the crystal conducts best, the ε₂ of the transitions between bands is already over 1 at 0.3 eV, the lowest energy that is looked at, so no onset is given. A clear window, in which it stays under 1 just above the plasmon, is looked for only where the plasmon lies under 5 eV.", "The absorption of a small sphere of it in water has no strong, clear peak between 0.5 and 5 eV, but rises to 68 μm² per μm³ by 5 eV. The sphere's plasmon needs ε₁ near −3.5 and a small ε₂.", "From 0.45 eV to 0.87 eV the crystal is hyperbolic: ε₁ is negative for one polarisation and positive for another, and in both larger in size than ε₂. The loss matters least at 0.76 eV, where ε is −33 + 20i at 4° from c and 12 + 6.6i nearly perpendicular to the bc plane. Its lower end is set by the positive ε₁, and just beyond it ε is 8.8 + 8.9i perpendicular to the bc plane. Its upper end is set by the negative ε₁, and just beyond it ε is −14 + 15i at 4° from c."]}, "run_times": {"this_property": ["r²SCAN single point with independent-particle optics (10 atoms, 240 k-points, 120-point k-mesh for the optics, 170 bands, k·p interpolation between the k-points): 47 s on 16 vCPUs (AMD EPYC)."]}}